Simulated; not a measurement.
{"formula": "Na4LiPa3S8", "space_group": "R-3m", "property": "Bader charges", "method": {"name": "r²SCAN, with Bader's analysis of the density", "program": "our DFT code", "known_error": "In our tests on over 100 crystals, our DFT code's and VASP's mean charges of an element differed by 0.01 e in the median, and by about 0.3 e at most, in perchlorates, where our DFT code's match a calculation with all the electrons."}, "notes": ["A Bader charge is not an oxidation state: in a salt it's usually smaller, and in an alloy it also counts how the atoms share the space.", "Our own script averages the atoms' charges, and gives any maximum of the density on a bond between two like atoms of a non-metal or metalloid to those atoms.", "Electrons between the atoms, as in an electride, count as an atom's unless the density has a maximum there.", "The values leave out spin–orbit coupling.", "The remaining notes are on the crystal's structure and ground state.", "Few compounds of Pa have been made, so a missing competing phase is likelier than usual.", "A partly filled 5f shell has several states in r²SCAN, and a calculation can end in one that is up to 0.1 eV per atom above the lowest, with another gap and another ranking of the magnetic orders.", "r²SCAN puts the filled 5f levels of protactinium too high and the empty ones too low, which can close a gap, and then makes its magnetic order unreliable.", "r²SCAN can give a metal moments that are too large, or that the real one lacks, and can choose the wrong order."], "caution": "The crystal's structure or ground state is in some doubt; see the notes after the results.", "values": {"mean_charges_e": {"Na": 0.87, "Li": 0.91, "Pa": 2.14, "S": -1.35}, "mean_basin_volumes_Å3": {"Na": 9.3, "Li": 4.1, "Pa": 20.3, "S": 32.9}}, "structure": {"cell": {"a": 7.968, "c": 19.954}, "sites": [["Na", "3a", 0, 0, 0], ["Na", "9e", 0.5, 0, 0], ["Li", "3b", 0, 0, 0.5], ["Pa", "9d", 0.5, 0, 0.5], ["S", "6c", 0, 0, 0.2445], ["S", "18h", 0.1643, 0.8357, 0.0903]], "relaxed_in": "r²SCAN", "starting_structure": "a calculated one from the Alexandria database"}, "ground_state": {"method": "r²SCAN", "program": "our DFT code", "energy_above_hull_meV_per_atom": 39, "magnetic_order": "ferromagnetic"}, "notes_on_the_results": {"notes": ["The remaining notes are on the crystal's structure and ground state.", "The ground state's moments on protactinium are the spins alone, without the orbital moments that spin–orbit coupling brings. The real moments on protactinium, and their order, may be quite different, or they may vanish."]}, "run_times": {"this_property": ["Our DFT code, r²SCAN single point with Bader charges (16 atoms, 700 k-points, spin-polarised): 81 s on 16 vCPUs (Intel Xeon)."]}}